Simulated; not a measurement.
{"formula": "Te", "space_group": "P3_121", "property": "relaxed structure and ground state", "method": {"name": "revPBE", "program": "dft", "in_general": "The crystal is relaxed with density functional theory in a plane-wave PAW code, using revPBE, a GGA functional, with spin. DFT starts from a learned potential's guess (PET-MAD or PET-OMat) where that lies near the starting structure, and from the starting structure too where the guess goes far. A few collinear magnetic orders are tried wherever a moment survives, and the relaxation keeps the starting symmetry unless such an order lowers it. All this is at 0 K, for perfectly ordered crystals, without zero-point energy, spin–orbit coupling, a Hubbard U or long-range dispersion forces.", "caveats": ["Spin–orbit coupling, which is left out, may narrow or close this gap. In our tests on 257 tellurides, pooled over methods from PBE and r²SCAN to hybrids and G₀W₀, it took 0.2 eV off the gap in the median, and up to 0.6."]}, "values": {"volume_Å3_per_atom": 38.26, "density_g_per_cm3": 5.54, "formation_energy_eV_per_atom": 0.0, "band_gap_eV": 0.48, "least_direct_gap_eV": 0.53, "magnetic_order": "none"}, "structure": {"cell": {"a": 4.733, "c": 5.916}, "sites": [["Te", "3a", 0.252, 0, "1/3"]], "relaxed_in": "revPBE", "starting_structure": "a measured one from the Crystallography Open Database", "before_relaxation": {"space_group": "P3_121", "cell": {"a": 4.457, "c": 5.929}, "sites": [["Te", "3a", 0.2633, 0, "1/3"]]}}, "measured": ["Measured at an unlisted temperature: a = 4.457 Å and c = 5.929 Å (Cherin and Unger, Acta Crystallographica 23, 670, 1967; COD 2310839). The relaxed volume is 12.5% larger. In the measured cell, the relaxed fractional coordinates put every atom within 0.05 Å of its measured place."], "notes_on_the_results": {"notes": ["Relaxed Te: space group P3_121, 3 atoms in the primitive cell, 38.26 Å³ per atom, 5.54 g/cm³", "Neighbours: Te has 2 Te at 2.86 Å (102° apart).", "The strongest bonds, judged by their lengths, form chains, and the shortest contact between those is Te–Te at 3.69 Å.", "Formation energy: 0.000 eV per atom, from trigonal Te (space group P3_121).", "Magnetism: no moments survive from a start with parallel spins.", "Band gap (revPBE): 0.48 eV, indirect, from a point near k = (0.38, 0.25, 0.5) to H. At their nearest, the two edges' k-points lie 0.11 Å⁻¹ apart. The least direct gap is 0.53 eV, at a point near k = (0.33, 0.33, 0.48). Spin–orbit coupling, which is left out, may narrow or close this gap. In our tests on 257 tellurides, pooled over methods from PBE and r²SCAN to hybrids and G₀W₀, it took 0.2 eV off the gap in the median, and up to 0.6. Here k is in the reciprocal axes of the conventional cell."]}, "run_times": {"this_calculation": ["revPBE single point (3 atoms, 100 k-points, spin-polarised): 4 s on 4 vCPUs (AMD EPYC).", "revPBE relaxation, 2 runs (3 atoms): 7 s (448 k-points, 4 steps) and 9 s (240 k-points, 9 steps) on 4 vCPUs.", "revPBE single point with band energies, 4 runs (3 atoms, 243 k-points): from 5 s (bands at 78 k-points) to 8 s (bands at 38 k-points) on 4 vCPUs, summing to 27 s.", "Together these used 3.1 vCPU-minutes."]}}